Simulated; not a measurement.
{"material": "amorphous SiO₂/largely crystalline HfO₂ with an oxide layer of 75% Al and 25% Ce", "family": "dipole layers between amorphous silica and largely crystalline hafnia", "design": {"dopant": "Al", "codopant": "Ce", "share": 25}, "added_cations_1e14_per_cm2": {"Al": 5.44, "Ce": 1.81}, "method": "Learned potentials made this structure. NEP89 quenched the two films, and PET-MAD relaxed them, and then, with every mass set to 25 u, melted the middle of the stack at 5000 K, held it at 3200 K for 4.5 ps, cooled it to 1400 K in 9 ps and then to 100 K, and relaxed it. r²SCAN at 500 eV (PAW, Γ point, dipole correction) then relaxed it for up to 12 steps, towards 0.12 eV/Å. Atoms tagged 0 stayed where the potentials put them, and those tagged 2 moved as one body. The undoped stacks' and crystalline oxides' values were calculated beforehand in the DFT code, with the same PAW files. A threshold shift is the vacuum step of a blank, which is the same stack with a layer of HfO₂, less this stack's.", "check_against_measurements": "This method missed its check: for six elements, differences between mean shifts were 0.32 V off, where 0.25 was allowed and predicting no change gives 0.44. That supports a large change's direction, and not its size. The other quantities are unchecked. Measured with Al alone, in other stacks: +40 mV for each 10¹⁴/cm² (Suarez-Segovia et al., IEEE Electron Device Letters), and +0.12 V for 0.56 nm of its oxide (Zheng et al., IEEE Transactions on Electron Devices, 2022). No measured shift was compared for Ce.", "limits": "There is no silicon channel, gate metal or fixed charge, and the layer was put at the interface by hand. The potentials have no explicit long-range electrostatics. PET-MAD's energies favour large dipoles more than r²SCAN's do, so it probably exaggerates differences between layers. The slab's free faces can set its gap. The melt's height is fixed by an assumed volume for each oxide, which the added thickness mostly repeats.", "note": "This is one small glass. Its step scatters from glass to glass by 0.6 to 1.2 V, depending on the layer, so only the mean of many is a prediction. A state's shares are as the DFT code divides it among the atoms, and another division would give other shares.", "zero_of_the_shifts": "The blank only adds HfO₂ to HfO₂, which should shift nothing, yet its vacuum step lies 0.26 ± 0.05 V from that of the stack with no layer, for an unknown cause. So the zero of these shifts is unsure by about that much, and those from the blank were mostly more negative than the measured ones. This layer's mean shift is negative from the blank and positive from the stack with no layer, so the calculation doesn't show which way it moves a threshold.", "threshold_shift_of_all_cells_V": {"mean": -0.021, "standard_error": 0.073, "cells": 122, "mean_from_the_stack_with_no_layer": 0.248}, "r2SCAN": {"vacuum_step_hafnia_less_silica_eV": -1.76, "slab_gap_eV": 1.481, "highest_filled_state_shares": {"O": 0.94, "Si": 0.01, "Hf": 0.01, "Al": 0.04, "Ce": 0.01}, "lowest_empty_state_shares": {"O": 0.05, "Si": 0.0, "Hf": 0.0, "Al": 0.0, "Ce": 0.95}, "threshold_shift_V": 0.615, "largest_force_left_eV_per_angstrom": 0.11, "dopants": {"Al": {"effective_coordination_number": 3.9, "oxygen_bond_angstrom": 1.772, "share_of_its_oxygens_on_Si": 0.45, "share_of_its_oxygens_on_Hf": 0.55}, "Ce": {"effective_coordination_number": 3.85, "oxygen_bond_angstrom": 2.172, "share_of_its_oxygens_on_Si": 0.62, "share_of_its_oxygens_on_Hf": 0.38}}, "Si_O_Si_bridges": 39, "oxygens_on_one_Si": 19, "O_O_bonds": 0}, "structure_from_the_learned_potentials": {"cell_angstrom": [10.5, 10.5, 29.0], "elements": "O O O O O O O O O Si O O Si Si O Si Si Si O O O O O O O Si O O O O O Si O O O O O O O O O O Si Si Si O Si O O O Si O O O Si Si O O Si Si Si O Si O Si Si O O Si O Si Si O Hf O O Hf Hf Hf O O Hf Hf O O O O Hf O O O O Hf Hf Hf Hf Hf O O O O Hf Hf O O O Hf O Hf O O O Hf Hf O O Hf O O Hf O Hf O O O Hf Hf O O O O O O Hf O O O O O O O O O O O O Al O O Ce Al O O O O O Ce Al O O O Al Al Al O", "tags": "011011101101010001010010001001110010000111001101111111010001000001001111211122121221111211221111112221122222122211212222221212211111221222121111111111111111111111111", "positions_angstrom": [[2.528, 2.356, 7.927], [2.33, 8.605, 10.911], [10.46, 0.066, 10.775], [9.384, 2.866, 5.654], [0.777, 1.643, 12.791], [1.331, 6.164, 10.71], [7.266, 8.959, 12.895], [5.701, 1.542, 8.313], [4.294, 1.748, 10.478], [1.397, 7.645, 10.049], [9.777, 0.232, 5.924], [9.632, 6.352, 12.341], [1.121, 2.605, 8.701], [0.206, 1.571, 11.277], [4.651, 5.591, 5.385], [5.046, 5.304, 8.539], [5.757, 1.38, 6.7], [9.512, 9.545, 9.977], [10.267, 6.33, 7.74], [9.328, 2.384, 11.074], [6.161, 8.542, 8.042], [0.676, 4.146, 8.545], [0.656, 1.637, 15.712], [8.3, 8.687, 6.373], [2.06, 7.514, 8.525], [2.782, 2.344, 6.309], [3.095, 0.049, 12.359], [6.246, 7.569, 5.599], [6.214, 5.723, 7.507], [7.991, 9.816, 10.545], [10.323, 8.134, 10.123], [0.043, 5.426, 11.352], [2.756, 3.814, 5.621], [6.211, 10.37, 6.225], [6.789, 2.453, 10.804], [10.495, 1.789, 7.86], [9.468, 9.701, 8.379], [2.093, 6.323, 6.216], [4.251, 1.66, 6.087], [5.607, 8.791, 10.648], [1.286, 2.189, 10.232], [7.342, 7.015, 10.065], [6.706, 8.83, 6.545], [8.045, 3.649, 6.241], [2.416, 9.052, 12.48], [3.358, 8.017, 13.283], [3.29, 5.213, 6.203], [3.004, 5.003, 13.476], [8.018, 3.844, 12.864], [4.825, 6.641, 9.407], [1.863, 0.832, 16.494], [5.399, 3.985, 9.382], [3.301, 1.086, 15.731], [0.585, 4.204, 12.25], [1.117, 7.121, 7.254], [7.969, 2.457, 11.946], [1.428, 1.684, 5.66], [7.371, 4.934, 5.413], [9.78, 4.975, 8.506], [4.26, 1.085, 11.969], [6.162, 5.963, 5.902], [6.855, 2.518, 6.264], [9.676, 9.382, 6.808], [8.59, 4.231, 7.681], [10.389, 1.69, 6.228], [6.02, 7.75, 9.467], [3.717, 4.89, 7.734], [0.492, 8.458, 6.563], [6.669, 9.65, 11.525], [9.454, 5.13, 10.11], [5.571, 2.41, 9.706], [8.528, 6.912, 15.76], [3.512, 9.102, 23.615], [3.287, 3.79, 18.187], [2.157, 10.328, 17.867], [3.442, 5.31, 19.915], [1.763, 2.701, 23.185], [1.763, 7.95, 23.183], [8.812, 10.454, 19.25], [7.014, 6.661, 23.551], [1.949, 2.165, 17.776], [3.512, 5.286, 22.084], [5.263, 7.949, 23.183], [8.976, 0.686, 17.508], [3.475, 2.538, 19.777], [1.377, 9.724, 15.796], [4.902, 5.916, 14.803], [0.016, 0.036, 22.084], [5.136, 2.643, 17.857], [6.991, 5.71, 19.879], [0.01, 3.852, 23.608], [5.261, 9.416, 21.795], [1.992, 1.096, 19.495], [2.506, 8.464, 17.059], [5.155, 6.58, 19.317], [4.866, 4.246, 13.393], [5.155, 1.254, 19.417], [10.01, 7.516, 15.312], [0.014, 6.662, 23.551], [3.514, 1.412, 23.557], [1.763, 4.165, 21.793], [5.15, 1.65, 16.057], [0.604, 5.906, 16.441], [8.765, 9.42, 21.791], [1.765, 1.439, 21.603], [8.766, 6.691, 21.597], [8.763, 2.699, 23.178], [0.014, 9.103, 23.609], [5.966, 9.024, 16.72], [7.01, 3.85, 23.604], [5.259, 1.437, 21.597], [7.014, 1.41, 23.548], [8.694, 6.617, 19.307], [1.776, 6.454, 19.453], [5.263, 6.688, 21.6], [9.003, 6.184, 17.212], [5.261, 2.7, 23.178], [8.762, 4.168, 21.79], [8.768, 1.44, 21.595], [0.012, 5.285, 22.083], [1.765, 6.687, 21.6], [7.013, 0.034, 22.082], [0.145, 0.301, 19.959], [3.513, 3.853, 23.611], [7.479, 8.091, 15.833], [7.012, 5.285, 22.083], [3.513, 0.035, 22.088], [10.39, 5.746, 19.934], [5.355, 0.21, 17.655], [5.721, 3.463, 15.153], [0.907, 7.46, 17.894], [3.335, 7.687, 18.847], [1.766, 9.414, 21.791], [8.764, 7.952, 23.179], [6.958, 0.385, 19.933], [3.512, 6.66, 23.555], [0.013, 1.411, 23.555], [5.26, 4.166, 21.788], [1.613, 5.002, 17.991], [7.013, 9.101, 23.608], [8.021, 5.725, 14.773], [10.486, 4.543, 15.069], [6.19, 7.933, 18.382], [3.634, 0.033, 19.984], [4.256, 8.401, 16.147], [0.95, 9.066, 13.158], [9.421, 1.261, 15.904], [8.513, 2.63, 15.434], [7.897, 1.214, 12.94], [1.552, 3.249, 13.887], [8.718, 4.08, 14.552], [9.216, 10.265, 14.841], [8.857, 8.517, 19.117], [2.184, 6.816, 15.644], [5.777, 5.34, 12.095], [6.356, 0.165, 15.261], [7.577, 6.363, 12.112], [3.353, 6.641, 14.288], [4.891, 5.321, 17.768], [4.118, 2.385, 12.993], [5.689, 0.317, 12.106], [7.625, 10.372, 14.01], [0.122, 9.157, 14.661], [4.905, 4.773, 16.115], [3.368, 3.873, 16.154]]}, "structure_after_r2SCAN": {"cell_angstrom": [10.5, 10.5, 29.0], "elements": "O O O O O O O O O Si O O Si Si O Si Si Si O O O O O O O Si O O O O O Si O O O O O O O O O O Si Si Si O Si O O O Si O O O Si Si O O Si Si Si O Si O Si Si O O Si O Si Si O Hf O O Hf Hf Hf O O Hf Hf O O O O Hf O O O O Hf Hf Hf Hf Hf O O O O Hf Hf O O O Hf O Hf O O O Hf Hf O O Hf O O Hf O Hf O O O Hf Hf O O O O O O Hf O O O O O O O O O O O O Al O O Ce Al O O O O O Ce Al O O O Al Al Al O", "tags": "011011101101010001010010001001110010000111001101111111010001000001001111211122121221111211221111112221122222122211212222221212211111221222121111111111111111111111111", "positions_angstrom": [[2.528, 2.356, 7.927], [2.401, 8.672, 10.802], [10.513, 0.049, 10.744], [9.384, 2.866, 5.654], [0.837, 1.624, 12.742], [1.422, 6.185, 10.719], [7.361, 8.928, 12.847], [5.701, 1.542, 8.313], [4.348, 1.772, 10.499], [1.44, 7.66, 10.039], [9.777, 0.232, 5.924], [9.76, 6.312, 12.366], [1.121, 2.605, 8.701], [0.269, 1.555, 11.228], [4.651, 5.591, 5.385], [5.046, 5.304, 8.539], [5.757, 1.38, 6.7], [9.558, 9.528, 9.964], [10.267, 6.33, 7.74], [9.409, 2.38, 10.962], [6.161, 8.542, 8.042], [0.676, 4.146, 8.545], [0.727, 1.652, 15.561], [8.3, 8.687, 6.373], [2.06, 7.514, 8.525], [2.782, 2.344, 6.309], [3.171, 0.057, 12.341], [6.246, 7.569, 5.599], [6.214, 5.723, 7.507], [8.036, 9.776, 10.515], [10.358, 8.115, 10.126], [0.149, 5.415, 11.339], [2.756, 3.814, 5.621], [6.211, 10.37, 6.225], [6.858, 2.451, 10.736], [10.495, 1.789, 7.86], [9.468, 9.701, 8.379], [2.093, 6.323, 6.216], [4.251, 1.66, 6.087], [5.666, 8.719, 10.66], [1.37, 2.169, 10.214], [7.402, 6.988, 9.939], [6.706, 8.83, 6.545], [8.045, 3.649, 6.241], [2.503, 9.054, 12.381], [3.464, 7.996, 13.117], [3.29, 5.213, 6.203], [3.11, 4.975, 13.29], [8.135, 3.836, 12.749], [4.832, 6.633, 9.418], [1.945, 0.847, 16.32], [5.413, 3.986, 9.374], [3.364, 1.135, 15.545], [0.68, 4.151, 12.178], [1.117, 7.121, 7.254], [8.061, 2.447, 11.844], [1.428, 1.684, 5.66], [7.371, 4.934, 5.413], [9.78, 4.975, 8.506], [4.355, 1.066, 11.963], [6.162, 5.963, 5.902], [6.855, 2.518, 6.264], [9.676, 9.382, 6.808], [8.59, 4.231, 7.681], [10.389, 1.69, 6.228], [6.042, 7.721, 9.437], [3.717, 4.89, 7.734], [0.492, 8.458, 6.563], [6.731, 9.6, 11.49], [9.503, 5.162, 10.128], [5.603, 2.418, 9.686], [8.6, 6.928, 15.603], [3.555, 9.174, 23.409], [3.358, 3.836, 18.002], [2.228, 10.358, 17.687], [3.5, 5.362, 19.719], [1.806, 2.773, 22.978], [1.807, 8.022, 22.976], [8.86, 10.481, 19.075], [7.058, 6.733, 23.345], [2.023, 2.211, 17.577], [3.555, 5.358, 21.878], [5.306, 8.021, 22.977], [9.034, 0.676, 17.327], [3.524, 2.594, 19.586], [1.478, 9.748, 15.607], [4.992, 5.925, 14.619], [0.06, 0.108, 21.878], [5.195, 2.698, 17.656], [7.039, 5.747, 19.689], [0.054, 3.924, 23.402], [5.305, 9.488, 21.589], [2.038, 1.146, 19.293], [2.604, 8.494, 16.867], [5.217, 6.642, 19.132], [4.982, 4.252, 13.259], [5.207, 1.304, 19.213], [10.074, 7.543, 15.154], [0.057, 6.734, 23.345], [3.557, 1.484, 23.351], [1.807, 4.237, 21.587], [5.223, 1.688, 15.863], [0.681, 5.952, 16.273], [8.808, 9.492, 21.585], [1.808, 1.511, 21.397], [8.809, 6.763, 21.39], [8.806, 2.771, 22.971], [0.057, 9.175, 23.402], [6.046, 9.075, 16.559], [7.053, 3.922, 23.398], [5.303, 1.509, 21.391], [7.057, 1.482, 23.342], [8.746, 6.655, 19.129], [1.834, 6.505, 19.253], [5.306, 6.76, 21.393], [9.078, 6.208, 17.048], [5.304, 2.772, 22.972], [8.806, 4.24, 21.583], [8.812, 1.512, 21.389], [0.056, 5.357, 21.876], [1.809, 6.759, 21.393], [7.056, 0.106, 21.876], [0.196, 0.345, 19.76], [3.556, 3.925, 23.404], [7.531, 8.086, 15.678], [7.055, 5.357, 21.876], [3.556, 0.107, 21.882], [10.448, 5.792, 19.736], [5.391, 0.266, 17.458], [5.858, 3.512, 15.027], [0.987, 7.506, 17.691], [3.401, 7.731, 18.658], [1.809, 9.486, 21.585], [8.808, 8.024, 22.973], [6.998, 0.422, 19.733], [3.556, 6.732, 23.348], [0.056, 1.483, 23.348], [5.304, 4.238, 21.582], [1.685, 5.044, 17.804], [7.057, 9.173, 23.402], [8.111, 5.721, 14.633], [10.598, 4.541, 14.927], [6.26, 8.014, 18.244], [3.684, 0.09, 19.784], [4.362, 8.42, 15.975], [1.029, 9.018, 13.026], [9.499, 1.274, 15.744], [8.611, 2.659, 15.308], [8.007, 1.196, 12.824], [1.671, 3.218, 13.824], [8.834, 4.094, 14.419], [9.315, 10.272, 14.705], [8.93, 8.549, 18.923], [2.269, 6.83, 15.457], [5.93, 5.284, 11.952], [6.456, 0.2, 15.118], [7.719, 6.328, 11.952], [3.425, 6.612, 14.105], [4.97, 5.376, 17.587], [4.282, 2.335, 13.024], [5.774, 0.286, 12.059], [7.725, 10.364, 13.898], [0.203, 9.157, 14.517], [5.011, 4.808, 15.953], [3.456, 3.927, 15.946]]}, "run_times": ["melt and quench of 2 cells with the learned potential PET-MAD, 64 runs (165 atoms): 2,062 to 5,563 s each on 4 vCPUs (AMD EPYC, Intel Xeon).", "r²SCAN relaxation, 128 runs (165 atoms): 349 to 7,947 s each on 16 vCPUs (AMD EPYC, Intel Xeon).", "HSE06 single point, 4 runs (165 atoms): 695 to 924 s each on 16 vCPUs (AMD EPYC)."]}